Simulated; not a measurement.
{"formula": "K2HgPt(CN)6·2H2O", "space_group": "P2_1/c", "property": "effective masses", "method": {"name": "r²SCAN+rVV10 without spin–orbit coupling or phonons, as the bare bands' conductivity masses, averaged over each edge's carriers at 300 K", "program": "The DFT code and BoltzTraP2 26.3.1", "known_error": "We have no test on the edges of a gap that may lie between d levels, whose masses depend strongly on the functional."}, "notes": ["A carrier's mass is the harmonic mean over directions.", "The distance to the next band is the least at one k-point, among the states within 0.1 eV of the edge.", "Spin–orbit coupling on its heavy atoms can change the masses markedly.", "Values are capped at 50 mₑ. A heavier mass is only rough, and the interpolation's noise can make it far too light.", "Coordinates of k are in the reciprocal axes of the conventional cell.", "The remaining notes are on the crystal's structure and ground state.", "In our tests on compounds of Rh, Ir, Pd, Pt or Au with oxygen or a halogen, the gap in r²SCAN+rVV10 was typically 30 to 50% narrower than HSE06's, which may itself be too wide.", "With spin–orbit coupling a gap in r²SCAN+rVV10 is usually too narrow, so it needn't be nearer the real one than the gap without."], "values": {"electron_mass_mₑ": 0.64, "electron_masses_by_direction_mₑ": {"along b": 0.28, "along c": 0.86, "normal to the bc plane": "over 50"}, "electron_density_of_states_mass_mₑ": 1.7, "effective_density_of_conduction_states_at_300_K_per_cm3": 5.6e+19, "conduction_bottom_at": "zone-boundary point k = (0.5, 0, 0)", "distance_to_the_next_conduction_band_eV": 0.34, "hole_mass_mₑ": 1.2, "hole_masses_by_direction_mₑ": {"along b": 0.42, "along c": 4.4, "normal to the bc plane": "over 50"}, "hole_density_of_states_mass_mₑ": 2.7, "effective_density_of_valence_states_at_300_K_per_cm3": 1.1e+20, "valence_top_at": "Γ", "distance_to_the_next_valence_band_eV": 0.0}, "structure": {"cell": {"a": 9.928, "b": 6.704, "c": 11.064, "beta": 112.95}, "sites": [["K", "4e", 0.4387, 0.2373, 0.3645], ["Hg", "2a", 0, 0, 0], ["Pt", "2c", 0, 0, 0.5], ["C", "4e", 0.0608, 0.0487, 0.3521], ["C", "4e", 0.2076, 0.5321, 0.118], ["C", "4e", 0.213, 0.029, 0.0252], ["O", "4e", 0.3809, 0.6522, 0.8858], ["N", "4e", 0.1025, 0.0788, 0.269], ["N", "4e", 0.3296, 0.5543, 0.1869], ["N", "4e", 0.3349, 0.0508, 0.0434], ["H", "4e", 0.2776, 0.6218, 0.8553], ["H", "4e", 0.3843, 0.7614, 0.8292]], "relaxed_in": "r²SCAN+rVV10", "starting_structure": "a measured one from the Crystallography Open Database"}, "ground_state": {"method": "r²SCAN+rVV10", "program": "dft", "energy_above_hull_meV_per_atom": 251, "magnetic_order": "none"}, "notes_on_the_results": {"notes": ["The conduction band comes within 0.02 eV of its bottom at Γ too.", "Electrons, whose edge lies at the zone-boundary point k = (0.5, 0, 0): 0.28 mₑ along b, 0.86 along c and 350 normal to the bc plane, with a harmonic mean of 0.64. Their band comes within 0.02 eV of that edge at Γ, where the gap counts as direct. Their density-of-states mass, with all bands and valleys, is 1.70 mₑ. At the edge's own wavevector, the next band lies 0.58 eV higher. Among the states within 0.1 eV of the edge, that vertical distance falls to about 0.34 eV.", "Holes, whose edge lies at Γ: 0.42 mₑ along b, 4.43 along c and 130 normal to the bc plane, with a harmonic mean of 1.16. Their density-of-states mass, with all bands and valleys, is 2.73 mₑ. At the edge's own wavevector, the next band lies 0.09 eV lower. Among the states within 0.1 eV of the edge, that vertical distance falls to zero."]}, "run_times": {"this_property": ["r²SCAN+rVV10 single point with band energies, 6 runs (44 atoms, 18 k-points): from 15 s (bands at 26 k-points) to 2.2 min (bands at 320 k-points) on 16 vCPUs (AMD EPYC), summing to 6.2 min.", "BoltzTraP2, band interpolation and Boltzmann transport (44 atoms, 4 bands, 621 irreducible k-points): 16 s on 4 vCPUs (AMD EPYC).", "Together these used 1.7 vCPU-hours."]}}